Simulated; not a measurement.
{"formula": "C7H7ClCuNO2", "space_group": "P2_1/c", "property": "effective masses", "method": {"name": "r²SCAN+rVV10 without spin–orbit coupling or phonons, as the bare bands' conductivity masses, averaged over each edge's carriers at 300 K", "program": "The DFT code and BoltzTraP2 26.3.1"}, "notes": ["A carrier's mass is the harmonic mean over directions.", "The distance to the next band is the least at one k-point, among the states within 0.1 eV of the edge.", "A density-of-states mass gives the effective density of states at 300 K, and can lie under the conductivity mass where a band isn't parabolic.", "Values are capped at 50 mₑ. A heavier mass is only rough, and the interpolation's noise can make it far too light.", "Coordinates of k are in the reciprocal axes of the conventional cell.", "The remaining notes are on the crystal's structure and ground state.", "r²SCAN binds monovalent Cu in halides too weakly against divalent Cu and the metal, by 0.3 to 0.5 eV for each Cu atom in our tests against measurement. So it makes the real CuCl, CuBr and CuI unstable, and halides with less Cu too stable.", "r²SCAN+rVV10 puts Cu's and Ag's filled d levels too high, so such a compound's gap is typically 0.6 to 1.1 eV too narrow, and can close."], "caution": "Some of these results are doubtful; see the notes after them.", "values": {"electron_mass_mₑ": 9.6, "electron_masses_by_direction_mₑ": {"normal to the bc plane": 8.1, "along b": 8.2, "along c": 15}, "electron_density_of_states_mass_mₑ": 8.6, "effective_density_of_conduction_states_at_300_K_per_cm3": 6.4e+20, "conduction_bottom_at": "Γ", "distance_to_the_next_conduction_band_eV": 0.0, "hole_mass_mₑ": 45, "hole_masses_by_direction_mₑ": {"along a": 18, "along b": "over 50", "normal to the ab plane": "over 50"}, "hole_density_of_states_mass_mₑ": 15, "effective_density_of_valence_states_at_300_K_per_cm3": 1.4e+21, "valence_top_at": "zone-boundary point k = (0.5, 0, 0)", "distance_to_the_next_valence_band_eV": 0.0}, "structure": {"cell": {"a": 3.655, "b": 15.549, "c": 13.325, "beta": 97}, "sites": [["N", "4e", 0.2457, 0.1623, 0.1113], ["H", "4e", -0.0047, 0.2555, 0.8267], ["H", "4e", 0.0729, 0.5942, 0.1784], ["H", "4e", 0.136, 0.1186, 0.7426], ["H", "4e", 0.1776, 0.5492, 0.3015], ["H", "4e", 0.2685, 0.0401, 0.2618], ["H", "4e", 0.4242, 0.23, -0.0063], ["H", "4e", 0.4261, 0.5548, 0.0521], ["Cu", "4e", 0.2536, 0.0551, 0.0321], ["C", "4e", 0.0309, 0.0831, 0.2498], ["C", "4e", 0.0912, 0.2439, 0.2529], ["C", "4e", 0.1279, 0.1657, 0.2039], ["C", "4e", 0.1674, 0.18, 0.7063], ["C", "4e", 0.2884, 0.184, 0.6111], ["C", "4e", 0.3262, 0.236, 0.067], ["C", "4e", 0.3755, 0.1041, 0.5601], ["O", "4e", 0.3166, 0.0332, 0.5964], ["O", "4e", 0.4813, 0.6139, 0.025], ["Cl", "4e", 0.3083, 0.5826, 0.5888]], "relaxed_in": "r²SCAN+rVV10", "starting_structure": "a measured one from the Crystallography Open Database"}, "ground_state": {"method": "r²SCAN+rVV10", "program": "dft", "energy_above_hull_meV_per_atom": 188, "magnetic_order": "none"}, "notes_on_the_results": {"notes": ["Holes, whose edge lies at the zone-boundary point k = (0.5, 0, 0): 17.9 mₑ along a, 150 along b and 240 normal to the ab plane, with a harmonic mean of 45.1. Their density-of-states mass, with all bands and valleys, is 14.9 mₑ. At the edge's own wavevector, the next band lies 0.02 eV lower. Among the states within 0.1 eV of the edge, that vertical distance falls to zero.", "The gap of these bands, 1.23 eV, is well under HSE06's with spin–orbit coupling, 2.55, so their edges may be other states than the real ones, or have other shapes.", "The interpolation failed our checks on a uniform k-mesh of 90 points, so these masses are from one of 192, with any finer points near the band edges.", "The remaining notes are on the crystal's structure and ground state.", "Its volume ends 6% smaller than in the measured structure from which it began. The calculation leaves out thermal and zero-point expansion."], "on_the_method": {"known_error": "We have no test on bands as narrow as its electrons' and holes', whose masses depend strongly on the functional, and whose real carriers often hop as small polarons."}}, "run_times": {"this_property": ["r²SCAN+rVV10 single point with band energies, 13 runs (76 atoms, 16 k-points): from 7 s (bands at 1 k-point) to 2.6 min (bands at 743 k-points) on 16 vCPUs, summing to 17 min.", "BoltzTraP2, band interpolation and Boltzmann transport (76 atoms, 16 bands, 137 irreducible k-points): 7 s on 4 vCPUs (AMD EPYC).", "BoltzTraP2, band interpolation and Boltzmann transport (76 atoms, 16 bands, 1,706 irreducible k-points): 51 s on 32 vCPUs (Intel Xeon).", "Together these used 4.9 vCPU-hours."]}}